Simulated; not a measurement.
{"formula": "La4AuSe2S", "space_group": "P2/m", "property": "plasma frequency and Fermi velocity", "method": {"name": "r²SCAN+rVV10", "program": "The DFT code and BoltzTraP2 26.3.1", "known_error": "In our tests on 28 metals, its plasma frequencies missed the measured ones by 13% in the median and were mostly too high, most of all in the magnets Fe and FeSn, at 1.7 and 2.6 times the measured."}, "notes": ["BoltzTraP2 interpolated the bands from 660 irreducible k-points. The sums over the Fermi surface are at 300 K, without spin–orbit coupling. The plasma frequency is Drude's, unscreened. All electrons are taken to have one mean free path λ, which isn't calculated. Correlations that make electrons heavier are left out."], "structure": {"cell": {"a": 7.467, "b": 4.234, "c": 7.504, "beta": 109.48}, "sites": [["La", "2m", 0.2604, 0, 0.756], ["La", "2n", 0.251, 0.5, 0.2447], ["Au", "1a", 0, 0, 0], ["Se", "1f", 0, 0.5, 0.5], ["Se", "1g", 0.5, 0, 0.5], ["S", "1e", 0.5, 0.5, 0]], "relaxed_in": "r²SCAN+rVV10", "starting_structure": "a calculated one from the Alexandria database"}, "values": {"plasma_frequency_eV": 2.66, "rms_fermi_velocity_1e5_m_per_s": 3.03, "resistivity_times_mean_free_path_1e-16_ohm_m2": 23.7, "lowest_plasma_frequency_eV": 2.19, "highest_plasma_frequency_eV": 3.25, "resistivity_times_mean_free_path_along_best_axis_1e-16_ohm_m2": 16.5, "resistivity_times_mean_free_path_along_worst_axis_1e-16_ohm_m2": 31.5}, "ground_state": {"method": "r²SCAN+rVV10", "program": "dft", "energy_above_hull_meV_per_atom": 46, "magnetic_order": "none"}, "notes_on_the_results": {"notes": ["The plasma frequency is 3.25 eV at 7° from [101], 2.41 along b and 2.19 at 7° from [10−1], with a root mean square of 2.66. On their own k-mesh, these sums have 0.82 states per eV and atom at the Fermi level.", "The resistivity times λ is 16.5 × 10⁻¹⁶ Ω m² at 9° from [101], 29.1 along b and 31.5 at 10° from [10−1], with a harmonic mean of 23.7."]}, "run_times": {"this_property": ["r²SCAN+rVV10 single point with band energies, 5 runs (8 atoms, 224 k-points): from 16 s (bands at 100 k-points) to 22 s (bands at 660 k-points) on 16 vCPUs (AMD EPYC), summing to 94 s.", "BoltzTraP2, band interpolation and Boltzmann transport, 3 runs (8 atoms, 5 bands): from 3 s (100 irreducible k-points) to 5 s (660 irreducible k-points) on 4 vCPUs (AMD EPYC), summing to 12 s.", "Together these used 26 vCPU-minutes."]}}